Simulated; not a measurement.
{"formula": "ScHfNi4", "space_group": "F-43m", "property": "relaxed structure and formation energy", "method": {"name": "r²SCAN", "program": "dft", "known_error": "On alloys and other crystals with few anions or none in our tests, it missed measured formation enthalpies by 0.05 eV per atom and volumes by 1.5% on average. Its competing phases and elements may have used any of our builds. Put on one zero, their energies agreed within 0.13 meV per atom in nine of ten, but about one magnetic run in fifty ended in another state."}, "notes": ["A learned potential took the relaxation's first steps, and DFT finished it. No distortion of lower symmetry was looked for, except any that an order of spins or orbitals brings, so the crystal may be unstable against one.", "The values with spin–orbit coupling rest on a further run, with no atom moved. All the others leave it out.", "The hull is built from a list of measured and predicted phases of these elements, in the same method. Most of those were relaxed by a learned potential and then loosely by DFT, which in a few left the potential's cell as it was.", "In our tests the cohesive energies of 22 transition metals missed by 0.4 eV per atom on average, and a compound carries its elements' errors in proportion.", "The states at the Fermi level are averaged over about 0.1 eV.", "The formation energy is relative to hcp Sc (ferromagnetic in r²SCAN, unlike the real metal; the moments lower that metal by about 40 meV per Sc atom), hcp Hf and ferromagnetic fcc Ni.", "Our list of phases has no other structure of this formula, so none was compared."], "values": {"formation_energy_eV_per_atom": -0.469, "energy_above_hull_meV_per_atom": 24, "cohesive_energy_eV_per_atom": 5.3, "band_gap_eV": 0.0, "states_at_fermi_level_per_eV_per_atom": 0.68, "unenhanced_sommerfeld_coefficient_mJ_per_K2_per_mol_of_atoms": 1.59, "density_g_per_cm3": 9.46, "volume_Å3_per_atom": 13.4, "magnetic_order": "none", "formation_energy_with_spin_orbit_eV_per_atom": -0.472, "band_gap_with_spin_orbit_eV": 0.0, "states_at_fermi_level_with_spin_orbit_per_eV_per_atom": 0.68, "dimensions_of_bonding": 3, "is_polar": false, "nearest_neighbours_Å": {"Ni–Ni": 2.42, "Hf–Ni": 2.84, "Sc–Ni": 2.84}, "neighbours": {"Sc": "12 Ni at 2.84 Å and 4 Hf at 2.97 Å", "Hf": "12 Ni at 2.84 Å and 4 Sc at 2.97 Å", "Ni": "6 Ni at 2.42 Å, 3 Sc at 2.84 Å and 3 Hf at 2.84 Å [icosahedron]"}, "lowest_mixture_of_other_formulas": [{"formula": "ScNi2", "space_group": "Fd-3m", "share_of_atoms": 0.5, "formation_energy_eV_per_atom": -0.488, "structure_is_from": "the Materials Project"}, {"formula": "HfNi3", "space_group": "R-3m", "share_of_atoms": 0.333, "formation_energy_eV_per_atom": -0.498, "structure_is_from": "the Materials Project"}, {"formula": "HfNi", "space_group": "Cmcm", "share_of_atoms": 0.167, "formation_energy_eV_per_atom": -0.5, "structure_is_from": "the Materials Project"}], "energy_above_that_mixture_meV_per_atom": 24}, "structure": {"cell": {"a": 6.851}, "sites": [["Sc", "4a", 0, 0, 0], ["Hf", "4c", 0.25, 0.25, 0.25], ["Ni", "16e", 0.6251, 0.6251, 0.6251]], "relaxed_in": "r²SCAN", "before_relaxation": {"source": "a calculated one from the Alexandria database", "space_group": "F-43m", "cell": {"a": 6.913}, "sites": [["Sc", "4a", 0, 0, 0], ["Hf", "4c", 0.25, 0.25, 0.25], ["Ni", "16e", 0.6251, 0.6251, 0.6251]]}}, "notes_on_the_results": {"notes": ["The relaxed crystal is itself among the listed phases, one from Alexandria.", "No lower state came from starting with parallel or opposed spins. The first, coarse run had moments, which died in the relaxation."]}, "run_times": {"relaxation_and_ground_state": ["The learned potential PET-OMat, first guess at the structure, which DFT may not use (6 atoms): 8 s on 4 vCPUs (AMD EPYC).", "r²SCAN single point, 12 runs: from 5 s (6 atoms, 432 k-points, light settings) to 50 s (12 atoms, 216 k-points, spin-polarised, light settings) on 4 vCPUs (AMD EPYC), summing to 4.2 min.", "r²SCAN relaxation, 2 runs (6 atoms, 8×8×8 k-mesh, spin-polarised, 4 steps): 16 to 21 s each on 4 vCPUs (AMD EPYC).", "r²SCAN single point with band energies (6 atoms, 8×8×8 k-mesh, bands at 108 k-points): 15 s on 4 vCPUs (AMD EPYC).", "r²SCAN single point with density of states (6 atoms, 6×6×6 k-mesh, 12×12×12 k-mesh for the density of states): 12 s on 4 vCPUs (AMD EPYC).", "r²SCAN+SOC single point with density of states (6 atoms, 6×6×6 k-mesh, 12×12×12 k-mesh for the density of states): 13 s on 16 vCPUs (AMD EPYC).", "Together these used 25 vCPU-minutes."]}}